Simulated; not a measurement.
{"formula": "Pd2Pt2Cu", "space_group": "Immm", "property": "magnetic ground state among collinear orders", "method": {"name": "r²SCAN", "program": "dft", "known_error": "On metals with no moment on V to Ni or in an f shell in our tests, it told rightly whether a magnet has a net moment or is an antiferromagnet in 4 of 7, gave moments to 7 of 18 that have no magnetic order, and made weak magnets' moments several times too large. Its competing phases and elements may have used any of our builds. Put on one zero, their energies agreed within 0.13 meV per atom in nine of ten, but about one magnetic run in fifty ended in another state."}, "notes": ["The moments are spins alone, and a site's is that within a sphere whose radius is about 0.4 of its atom's shortest bond.", "The values with spin–orbit coupling rest on a further run, with no atom moved and the spins started along c. All the others leave it out."], "caution": "Some of these results are doubtful; see the notes after them.", "values": {"magnetic_order": "ferromagnetic", "kind_of_order_is_decided_in_this_method": false, "net_moment_μB_per_formula_unit": 0.87, "magnetisation_T": 0.14, "site_moments_μB": {"Pd": 0.24, "Pt": 0.18, "Cu": 0.05}, "spin_polarisation_at_fermi_level_percent": -33, "with_spin_orbit": {"sizes_of_spin_moments_μB": {"Pd": 0.0, "Pt": 0.0}, "net_spin_moment_μB_per_formula_unit": 0.0}, "without_it_on_the_same_k_points": {"sizes_of_spin_moments_μB": {"Pd": 0.22, "Pt": 0.16}, "net_spin_moment_μB_per_formula_unit": 0.77}, "list_of_orders": [{"order": "parallel spins", "energy_meV_per_magnetic_atom": 0}, {"order": "no moments", "energy_meV_per_magnetic_atom": 0.9}]}, "structure": {"cell": {"a": 2.745, "b": 3.851, "c": 13.678}, "sites": [["Pd", "4i", 0, 0, 0.1986], ["Pt", "4i", 0, 0, 0.4039], ["Cu", "2a", 0, 0, 0]], "relaxed_in": "r²SCAN", "starting_structure": "a calculated one from the Alexandria database"}, "ground_state": {"method": "r²SCAN", "program": "dft", "energy_above_hull_meV_per_atom": 28}, "notes_on_the_results": {"notes": ["By their coarse meshes of k-points, the list's energies can be several meV off.", "The polarisation is averaged over about 0.1 eV, and is negative since it favours the minority spin.", "The magnetic order is undecided, since the lowest states are too close to rank with confidence. One of them has no moments, and the values are for another. DFT often gives a metal weak moments that the real one lacks, so this one's may not be real.", "This is the lowest state found from 24 collinear starts. The list's distances and energies, per Pd or Pt atom, are from rougher runs with fewer k-points, on the structure relaxed from parallel spins. With the two compared states relaxed and with the full k-points, the best other state lies 1.5 meV per Pd or Pt atom higher.", "Its states at the Fermi level have no value with spin–orbit coupling, since the ground state and the further runs with it and without it don't all have the same net moment, which may or may not be the coupling's doing.", "The moments vanish in a run with spin–orbit coupling, so the magnetic order that is given may exist only without it."]}}